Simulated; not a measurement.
{"material": "amorphous Hf₇₇Zr₁₄Ta₉ oxide", "family": "amorphous high-κ oxides", "design": {"base": "Hf", "second": "Ta", "second_percent": 9, "third": "Zr", "third_percent": 14, "fourth": null, "fourth_percent": 0, "nitrogen": 0}, "nominal_atomic_percent": {"Hf": 25.29, "O": 67.16, "Ta": 2.96, "Zr": 4.6}, "method": "One cell of this glass, which learned potentials quenched from the melt and DFT then relaxed. One cell's values scatter about the glass's. Springs kept the hot anions from pairing. So fast a quench leaves more disorder than a real glass has, and the composition may really crystallise or unmix. VASP then calculated the cells in r²SCAN+rVV10 at one k-point, without spin. A cell counts as relaxed if no force is over 0.15 eV/Å. A learned potential proposes how the ions follow a strain or a field, and directions in which it slides are pinned. That can leave one cell's modulus a fifth too high. The moduli are Voigt's averages, an upper bound. Neighbours are counted within 1.32 times the cation's usual distance to its three nearest anions, and their means are over the cations. The mean bond length averages each kind of bond's median. The formation energy is from the elements' crystals and molecules, whose runs had their own cutoff and k-meshes, with no correction. The electrons' responses are plain r²SCAN's. The spectrum is of independent electrons on a finer mesh, with the empty bands raised by HSE06's shift. Tauc's line is fitted where α is 30,000 to 200,000 per cm, and no gap is given where it ends well below the cells' lowest transitions. The index is at 633 nm, from ε∞ in a finite field, with that spectrum's dispersion.", "check_against_measurements": {"summary": "Against measurements on dense films and bulk glasses of oxides and oxynitrides, this method's mean error, and its root-mean-square error in a change, were: density 1% low and 5% (45 cases); Young's modulus 18% low and 21% (29 cases); index 1% high and 3% (34 cases); dielectric constant κ 3% low and 37% (76 cases); Tauc gap 13% low and 23% (31 cases, and 1 with no value). Over amorphous materials of all sorts, they were 1% high and 2% for 50 bond lengths, and 1% high and 13% for 53 coordination numbers. No formation energy or thermal conductivity was compared.", "properties": {"density": {"bar": "met", "least_change_taken_as_resolved": "12%"}, "Young's modulus": {"bar": "missed, with an error in a change of 21% (23% among films), against a bar of 11% and 64% for predicting no change", "least_change_taken_as_resolved": "26%"}, "refractive index": {"bar": "missed, with an error in a change of 4.1% among films, against a bar of 3.5% and 19% for predicting no change", "least_change_taken_as_resolved": "7%"}, "dielectric constant κ": {"bar": "missed, with an error in a change of 37% (45% among films), against a bar of 15% and 90% for predicting no change", "least_change_taken_as_resolved": "57%"}, "Tauc gap": {"bar": "missed, with an error in a change of 23%, against a bar of 9% and 39% for predicting no change", "least_change_taken_as_resolved": "26%"}, "mean bond length": {"bar": "missed, with an error in a change of 2.7% among films, against a bar of 2% and 22% for predicting no change", "least_change_taken_as_resolved": "4%"}, "mean coordination number": {"bar": "missed, with an error in a change of 13% (15% among films), against a bar of 10% and 69% for predicting no change", "least_change_taken_as_resolved": "17%"}}}, "atoms_in_the_cell": {"Hf": 25, "O": 68, "Ta": 4, "Zr": 4}, "density_g_per_cm3": 8.85, "youngs_modulus_gpa": 151.16, "mean_coordination": 6.455, "mean_bond_length_angstrom": 2.102, "formation_energy_ev_per_atom": -3.598, "bulk_modulus_gpa": 133.162, "shear_modulus_gpa": 57.659, "failures": [], "structure_from_the_learned_potential": {"cubic_cell_side_angstrom": 10.844, "positions_angstrom": {"Hf": [[10.834, 5.455, 10.581], [9.581, 8.03, 0.851], [3.675, 8.378, 3.836], [7.619, 6.016, 9.242], [6.568, 10.295, 10.264], [8.783, 3.095, 8.338], [2.972, 2.567, 6.68], [4.409, 1.389, 1.837], [7.519, 10.767, 7.177], [10.221, 0.2, 10.406], [7.769, 1.469, 2.272], [4.791, 5.038, 3.494], [5.162, 10.813, 4.966], [7.21, 2.485, 5.122], [7.366, 5.577, 6.078], [3.989, 5.281, 8.322], [10.24, 9.835, 3.335], [4.701, 7.238, 0.225], [1.959, 9.077, 1.077], [7.248, 8.442, 3.887], [1.914, 7.797, 9.047], [10.833, 1.308, 6.869], [2.563, 0.825, 9.983], [0.232, 5.203, 7.076], [3.294, 4.299, 0.737]], "O": [[3.278, 2.288, 0.359], [10.692, 9.762, 1.263], [4.725, 3.217, 7.47], [6.112, 1.376, 3.607], [4.622, 3.894, 9.899], [0.878, 1.495, 0.103], [0.802, 7.503, 0.146], [3.106, 10.735, 0.899], [6.18, 0.94, 0.875], [0.964, 5.162, 5.12], [5.484, 9.215, 3.425], [3.072, 5.905, 10.154], [3.838, 6.564, 4.384], [7.54, 3.715, 1.902], [8.647, 2.282, 3.816], [3.5, 3.683, 4.951], [0.144, 0.85, 3.102], [0.045, 4.025, 3.094], [2.601, 4.964, 2.721], [7.035, 6.084, 0.373], [2.3, 4.395, 7.48], [0.722, 6.12, 8.762], [1.26, 2.248, 5.416], [9.965, 1.261, 8.737], [10.458, 6.917, 6.016], [9.204, 9.593, 7.527], [9.695, 5.818, 1.553], [7.271, 1.384, 8.859], [9.24, 8.748, 4.751], [1.055, 8.733, 7.494], [6.302, 4.244, 4.663], [6.354, 6.342, 3.056], [8.371, 10.419, 2.864], [5.417, 5.674, 6.919], [10.518, 3.267, 7.16], [0.277, 10.463, 5.487], [6.093, 1.21, 6.336], [9.021, 5.247, 7.634], [5.88, 8.84, 0.388], [8.823, 1.339, 6.415], [3.273, 8.559, 10.277], [4.308, 9.081, 5.764], [6.498, 7.324, 5.353], [3.407, 7.195, 7.783], [7.081, 3.974, 9.217], [5.535, 6.696, 9.241], [6.258, 9.591, 8.339], [7.551, 3.593, 6.738], [1.184, 10.018, 9.908], [1.861, 1.444, 8.028], [4.641, 5.644, 1.433], [7.411, 7.124, 7.583], [1.193, 4.135, 0.63], [4.562, 3.313, 2.271], [4.635, 1.018, 9.371], [1.794, 9.47, 3.427], [10.772, 7.798, 2.789], [6.975, 9.876, 5.489], [8.536, 9.794, 10.559], [9.335, 1.535, 0.926], [3.801, 0.234, 3.386], [3.391, 7.946, 1.881], [9.655, 4.069, 9.892], [2.087, 2.253, 2.843], [8.612, 5.695, 4.265], [3.402, 0.827, 5.745], [9.242, 6.935, 10.041], [8.172, 7.795, 2.186]], "Ta": [[1.863, 3.865, 3.989], [10.399, 8.798, 6.387], [7.705, 5.538, 2.004], [5.648, 2.591, 8.948]], "Zr": [[10.437, 6.057, 3.743], [0.17, 2.454, 1.752], [1.969, 0.59, 4.168], [5.439, 7.803, 7.134]]}}, "structure_relaxed_by_dft": {"cubic_cell_side_angstrom": 10.76, "positions_angstrom": {"Hf": [[10.735, 5.407, 10.503], [9.456, 8.03, 0.764], [3.602, 8.329, 3.843], [7.489, 5.947, 9.177], [6.431, 10.242, 10.071], [8.648, 3.022, 8.312], [3.06, 2.524, 6.697], [4.343, 1.399, 1.878], [7.452, 10.735, 7.095], [10.164, 0.2, 10.279], [7.714, 1.518, 2.155], [4.72, 5.042, 3.508], [5.135, 10.707, 4.892], [7.166, 2.482, 5.029], [7.356, 5.526, 6.062], [3.993, 5.237, 8.327], [10.119, 9.783, 3.289], [4.691, 7.257, 0.266], [1.906, 9.005, 1.104], [7.165, 8.294, 3.867], [1.909, 7.744, 8.985], [0.0, 1.305, 6.781], [2.634, 0.636, 9.805], [0.226, 5.137, 7.041], [3.289, 4.335, 0.747]], "O": [[3.637, 2.301, 0.011], [10.611, 9.73, 1.234], [4.591, 2.918, 7.928], [6.02, 1.355, 3.429], [4.761, 4.253, 10.013], [0.986, 1.47, 0.028], [0.755, 7.472, 0.141], [2.973, 10.746, 0.964], [6.106, 1.256, 0.632], [0.983, 5.136, 5.099], [5.436, 9.105, 3.398], [3.005, 5.98, 10.114], [3.748, 6.517, 4.427], [7.412, 3.71, 1.804], [8.585, 2.316, 3.684], [3.531, 3.644, 4.956], [0.162, 0.871, 3.052], [0.085, 3.956, 3.069], [2.571, 4.926, 2.735], [6.904, 6.135, 0.386], [2.308, 4.336, 7.436], [0.713, 6.067, 8.704], [1.275, 2.238, 5.354], [9.837, 1.239, 8.622], [10.236, 6.788, 5.974], [9.133, 9.54, 7.488], [9.606, 5.747, 1.538], [7.126, 1.344, 8.801], [9.141, 8.673, 4.693], [1.066, 8.588, 7.352], [6.262, 4.231, 4.602], [6.286, 6.362, 3.047], [8.282, 10.382, 2.768], [5.477, 5.483, 7.003], [10.401, 3.235, 7.078], [0.26, 10.364, 5.42], [6.04, 1.228, 6.191], [8.907, 5.172, 7.678], [5.788, 8.907, 0.484], [8.758, 1.297, 6.257], [3.255, 8.608, 10.198], [4.243, 9.033, 5.731], [6.378, 7.2, 5.339], [3.404, 7.123, 7.717], [7.003, 3.829, 9.278], [5.489, 6.792, 9.164], [6.239, 9.445, 8.216], [7.561, 3.548, 6.637], [1.154, 9.88, 9.747], [1.858, 1.363, 7.932], [4.561, 5.691, 1.509], [7.394, 7.082, 7.514], [1.238, 4.091, 0.607], [4.498, 3.322, 2.228], [4.666, 0.586, 9.339], [1.742, 9.376, 3.399], [10.693, 7.747, 2.738], [6.912, 9.751, 5.451], [8.479, 9.721, 10.437], [9.302, 1.556, 0.844], [3.765, 0.124, 3.344], [3.358, 7.909, 1.879], [9.635, 3.958, 9.839], [2.201, 2.207, 2.757], [8.515, 5.666, 4.149], [3.393, 0.826, 5.665], [9.136, 6.835, 9.944], [8.121, 7.747, 2.155]], "Ta": [[1.857, 3.803, 4.014], [10.273, 8.692, 6.332], [7.633, 5.526, 1.998], [5.486, 2.494, 9.554]], "Zr": [[10.372, 6.001, 3.679], [0.242, 2.425, 1.656], [1.952, 0.567, 4.122], [5.406, 7.763, 7.106]]}}, "run_times": ["melt and quench on the learned potential PET-MAD-S 1.6 (with VASP's single points, to correct its pressure), 6 runs (97 to 101 atoms): 5,090 to 8,801 s each on 4 vCPUs (AMD EPYC).", "r²SCAN+rVV10 relaxation in VASP, 6 runs (97 to 101 atoms): 425 to 2,297 s each on 16 vCPUs (AMD EPYC).", "r²SCAN response to a field in VASP, 4 runs (97 to 101 atoms): 1,380 to 2,194 s each on 16 vCPUs (AMD EPYC).", "r²SCAN+rVV10 force constants in VASP, 4 runs (97 to 101 atoms): 690 to 942 s each on 16 vCPUs (AMD EPYC, Intel Xeon).", "r²SCAN+rVV10 elastic constants in VASP, 6 runs (97 to 101 atoms): 767 to 1,684 s each on 16 vCPUs (AMD EPYC).", "HSE06 levels in VASP, 4 runs (97 to 101 atoms): 299 to 363 s each on 16 vCPUs (AMD EPYC, Intel Xeon).", "r²SCAN optical spectrum in VASP, 4 runs (97 to 101 atoms): 669 to 1,196 s each on 16 vCPUs (AMD EPYC)."]}